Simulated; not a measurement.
{"formula": "LaPdO3", "space_group": "R-3c", "property": "orbital make-up of the electronic states", "method": {"name": "r²SCAN, with Löwdin's projections of the states", "program": "our DFT code", "known_error": "In our tests on 61 crystals, our DFT code and VASP agreed within 0.05 eV on a centre and 1 point on a share nine times in ten, but another choice of orbitals often changes a share by 10 to 60% of itself, and typically moves a centre by 0.1 eV, or by 0.3 for an early metal's d and 0.7 for a metal's p."}, "notes": ["Our DFT code projects the states on free atoms' orbitals, made orthogonal by Löwdin's method, and our own script averages over energy, so counts and shares are approximate.", "A shell's centre is the mean energy of the middle 80% of its filled states, over all its element's atoms, and its marks are the means around their 10% and 90% points. Its count includes its share of the bonds, so a formally empty shell has one too.", "What a shell has below the lowest energy that is counted, as in the 2s bands of N, O and F, is left out, so its count can be short.", "Energies are from the Fermi level, and states are counted down to −12 eV. A shell may have gaps between its marks, so its centre is a mean and needn't be a level. Weight in a distant band can pull a mark far out, and the centre too.", "Densities of states are of both spins, and are converged to about 5%, except beside narrow peaks and in dips. Those at the Fermi level are averaged over about 0.1 eV, so beside a steep edge they take in its tail.", "The rest of the states lies in shells that aren't named, such as most elements' outer s, or in no orbital, as between the atoms. Most metals' empty p shells aren't projected on, so their neighbours' counts and shares take in part of that weight.", "The d shell of La is wide enough to take in part of the neighbours' states, so its weight in the filled states and at the Fermi level can be too high.", "The f shell of La is empty in the free atom, so its count is mixed in from other states, and its weight in the filled states and at the Fermi level depends much on the projection.", "The remaining notes are on the crystal's structure and ground state.", "Without a U, r²SCAN can turn an insulating oxide or halide with moments into a metal.", "r²SCAN can give a metal moments that are too large, or that the real one lacks, and can choose the wrong order."], "caution": "The crystal's structure or ground state is in some doubt; see the notes after the results.", "structure": {"cell": {"a": 5.794, "c": 13.262}, "sites": [["La", "6a", 0, 0, 0.25], ["Pd", "6b", 0, 0, 0], ["O", "18e", 0.4116, 0, 0.25]], "relaxed_in": "r²SCAN", "starting_structure": "a calculated one from the Alexandria database"}, "values": {"filled_shells": {"La 5d": {"electrons_per_atom": 1.1, "centre_eV": -4.2, "lower_mark_eV": -6.3, "upper_mark_eV": -1.7}, "La 4f": {"electrons_per_atom": 0.2, "centre_eV": -3.33, "lower_mark_eV": -5.6, "upper_mark_eV": -1.6}, "Pd 4d": {"electrons_per_atom": 8.2, "centre_eV": -3.77, "lower_mark_eV": -6.6, "upper_mark_eV": -1.1}, "O 2p": {"electrons_per_atom": 4.8, "centre_eV": -3.95, "lower_mark_eV": -6.4, "upper_mark_eV": -1.7}}, "states_at_the_fermi_level_per_eV_per_atom": 0.3, "mean_states_per_eV_per_atom_in_ranges_from_the_fermi_level": {"−1.5 to 0 eV": 0.36, "−0.3 to 0 eV": 0.35, "0 to 0.3 eV": 0.28, "0 to 1.5 eV": 0.22}, "shares_at_the_fermi_level_percent": {"Pd 4d": 53, "O 2p": 34, "La 5d": 3, "La 4f": 1, "the rest": 10}, "states_at_the_fermi_level_per_eV_per_atom_of_its_element": {"La 5d": 0.043, "La 4f": 0.008, "Pd 4d": 0.81, "O 2p": 0.17}}, "ground_state": {"method": "r²SCAN", "program": "our DFT code", "energy_above_hull_meV_per_atom": 62, "magnetic_order": "ferromagnetic", "kind_of_order_is_decided_in_this_method": false}, "notes_on_the_results": {"notes": ["Within 1.5 eV of the Fermi level the density of states, per eV and atom and averaged over about 0.1 eV, is highest (1.32) at −1.45 eV. It stays above half of that from −2.18 to −1.27 eV, which reaches beyond those 1.5 eV. Unaveraged, it is under 0.002, as in a gap or a very light band, from about −1.08 to −0.73 eV.", "The remaining notes are on the crystal's structure and ground state.", "Another structure of this formula, a measured one (COD 4123966) in space group Pnma, lies 20 meV per atom below the crystal.", "The magnetic order is undecided, since the lowest states are too close to rank with confidence."]}, "run_times": {"this_property": ["Our DFT code, r²SCAN single point with density of states, 3 runs (10 atoms, 14×14×14 k-mesh for the density of states, spin-polarised): from 28 s (8×8×8 k-mesh) to 99 s (12×12×12 k-mesh) on 16 vCPUs, summing to 3.0 min."]}}